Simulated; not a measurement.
{"formula": "AgTaS3", "space_group": "Cmcm", "property": "point defect", "of": {"defect": "Ag on Ta's site"}, "method": {"name": "r²SCAN supercell at one k-point, searched from several starting structures in PBEsol, corrected for its size, and set against HSE06's band edges", "program": "VASP 6.6.1, with our DFT code for the band edges and the permittivity, and pydefect 0.10.1 for the correction", "known_error": "This sort of defect wasn't checked systematically, but donors' levels deeper than 0.1 eV were 0.4 eV from measured ones on average, and anion vacancies' 0.6 eV; formation energies were 0.5 eV off for Schottky and Frenkel pairs, nearly all in halides, and a like calculation of neutral oxygen vacancies was 0.8 eV off; those tests had no host whose gap r²SCAN closes."}, "notes": ["Charges from −2 to −4 were calculated, in a supercell of 50 atoms whose images lie 10.3 Å apart. There, at one mean-value k-point, away from Γ, VASP relaxed eleven defect structures with PBEsol, and then, with r²SCAN, the best at each charge that the defect held. A relaxation stops, often at its first step in the second functional, once it is predicted to gain under 4 meV more in the first or 8 meV in the second, and that gain is counted. One that runs out of steps may have up to 50 meV left. The size correction (after Kumagai and Oba) uses a static permittivity of 12 to 20 by axis, from our DFT code's perturbation theory with r²SCAN. That functional gives this crystal next to no gap, so the permittivity is a rough one, from a coarse k-mesh that avoids the points of high symmetry, and with the response to a field in HSE06.", "The values leave out spin–orbit coupling.", "The remaining notes are on the crystal's structure and ground state.", "A real form can lie above another if it is made at high pressure or temperature. DFT can also misrank two forms, as r²SCAN puts rutile above anatase, and hcp Co above bcc.", "r²SCAN puts Cu's and Ag's filled d levels too high, so such a compound's gap is typically 0.6 to 1.1 eV too narrow, and can close."], "caution": "Some of these results are doubtful; see the notes after them.", "values": {"host_band_gap_eV": 0.39, "stable_charges": [0, -1, -2], "further_charges_may_be_stable": true, "transition_levels": [{"charges": "0/-1", "above_valence_band_eV": 0.02, "below_conduction_band_eV": 0.36, "kind": "shallow acceptor"}, {"charges": "-1/-2", "above_valence_band_eV": 0.09, "below_conduction_band_eV": 0.3, "kind": "shallow acceptor"}], "formation_energy_with_fermi_level_at_valence_band_top_eV": {"0": 3.18, "-1": 3.2, "-2": 3.29, "-3": 4.53}, "formation_energy_with_fermi_level_in_mid_gap_eV": 2.91, "growth_for_these_energies": {"favours_the_defect": "most", "chemical_potentials_from_elements_at_0_K_eV": {"Ag": -0.21, "Ta": -3.23}, "in_equilibrium_with": ["solid TaS₃", "solid AgTa₄S₈ (structure by analogy)", "solid Ag₃TaS₄ (structure by analogy)"]}}, "structure": {"cell": {"a": 3.387, "b": 14.139, "c": 7.781}, "sites": [["Ag", "4a", 0, 0, 0], ["Ta", "4c", 0, 0.2627, 0.25], ["S", "4c", 0, 0.8962, 0.25], ["S", "8f", 0, 0.3266, 0.5707]], "relaxed_in": "r²SCAN", "starting_structure": "a measured one from the Crystallography Open Database"}, "ground_state": {"method": "r²SCAN", "program": "our DFT code", "energy_above_hull_meV_per_atom": 11, "magnetic_order": "none"}, "notes_on_the_results": {"notes": ["Aligned by the mean electrostatic potential, HSE06's valence-band top lies 0.32 eV below r²SCAN's, and its conduction-band bottom 0.07 eV above r²SCAN's, whose gap is 0.00 eV with the supercell's settings. Since its bands meet or nearly do, r²SCAN's edges needn't be the same states as HSE06's, so whatever rests on them is rough. Unless it is said below, a deep level stays put while those edges move, so its depth changes by that edge's shift.", "The level (0/−1) is shallow: no supercell had that charge, and a hydrogen-like model with a calculated band mass of 0.42 free-electron masses binds it by roughly 0.024 eV. The level (−1/−2) is shallow: no supercell had that charge, and a hydrogen-like model with a calculated band mass of 0.42 free-electron masses binds it by roughly 0.094 eV.", "At a charge of −2, it has 4 S at 2.39 Å, where Ta had 8 S at 2.53 to 2.65 Å (of which 4 S are now 3.32 to 3.60 Å away), and lies 1.2 Å off the site.", "Where Ag has a partly filled d or f shell, its levels are less sure, since r²SCAN misplaces such a shell. No run was made at a charge of 0 and −1, so a deeper state there isn't ruled out. No run was made at a positive charge, since the search stops where PBEsol shows no level of the defect's own for more holes, so such a state isn't ruled out.", "With the Fermi level at the valence-band top, the formation energy is 5.50 eV at a charge of −4. By these runs that charge is never stable, and in a larger cell the defect may not keep it.", "At a charge of −3, where it isn't stable, the last carriers may be the band's own, which only so small a cell holds near the defect. With so narrow a gap in r²SCAN the bands are far from parabolic, so the band mass is rough, and so is a shallow level's depth. Only the nearest neighbours are listed, so longer bonds may be left out.", "The remaining notes are on the crystal's structure and ground state.", "The crystal lies 11 meV per atom above another structure of this formula, one from our own calculations in space group P-1."]}, "run_times": {"this_property": ["Our DFT code, r²SCAN single point (10 atoms, 60 k-points): 10 s on 4 vCPUs (Intel Xeon).", "Our DFT code, HSE06 single point with band energies, 2 runs (10 atoms, 80 k-points): 31 s (bands at 1 k-point) and 58 s (bands at 6 k-points) on 16 vCPUs (AMD EPYC).", "Our DFT code, HSE06 single point (10 atoms, 80 k-points): 23 s on 16 vCPUs (AMD EPYC).", "Our DFT code, r²SCAN single point with band energies (10 atoms, 108 k-points, bands at 4 k-points): 14 s on 4 vCPUs (Intel Xeon).", "Our DFT code, r²SCAN DFPT permittivity and Born charges with their ground state, stopped by an error (10 atoms, 60 k-points): 3.4 min on 16 vCPUs (Intel Xeon).", "Our DFT code, HSE06 DFPT permittivity and Born charges with their ground state (10 atoms, 60 k-points): 7.6 min on 32 vCPUs (AMD EPYC).", "Our DFT code, r²SCAN DFPT Γ-point phonons with their ground state (10 atoms, 60 k-points): 8.9 min on 16 vCPUs (Intel Xeon).", "pydefect, finite-size charge corrections, 16 runs: 2 to 3 s each on 4 vCPUs, summing to 34 s.", "Its runs, timed or not, include those on the perfect crystal, and any on an element, but not those behind its hull of competing phases."]}}